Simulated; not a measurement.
{"formula": "La3IrGa", "space_group": "P-1", "property": "relaxed structure and formation energy", "method": {"name": "r²SCAN", "program": "our DFT code", "known_error": "On alloys and other crystals with few anions or none in our tests, it missed measured formation enthalpies by 0.05 eV per atom and volumes by 1.5% on average. Its competing phases and elements may have used any of our builds. Put on one zero, their energies agreed within 0.13 meV per atom in nine of ten, but about one magnetic run in fifty ended in another state."}, "notes": ["The values with spin–orbit coupling rest on a further run, with no atom moved. All the others leave it out. In our tests on six compounds, our DFT code and VASP differed by 0.01 eV per atom on average in the coupling's effect on the formation energy.", "The hull is built from a list of measured and predicted phases of these elements, in the same method. Most of those were relaxed by a learned potential and then loosely by DFT, which in a few left the potential's cell as it was.", "In our tests the cohesive energies of 22 transition metals missed by 0.4 eV per atom on average, and a compound carries its elements' errors in proportion.", "The states at the Fermi level are averaged over about 0.1 eV.", "A label such as La1 counts that element's sites, in the structure's order.", "The formation energy is relative to double hcp La, fcc Ir and α-Ga.", "Our list of phases has no other structure of this formula, so none was compared."], "values": {"formation_energy_eV_per_atom": -0.628, "energy_above_hull_meV_per_atom": 59, "cohesive_energy_eV_per_atom": 4.98, "band_gap_eV": 0.0, "states_at_fermi_level_per_eV_per_atom": 0.74, "unenhanced_sommerfeld_coefficient_mJ_per_K2_per_mol_of_atoms": 1.75, "density_g_per_cm3": 7.71, "volume_Å3_per_atom": 29.21, "magnetic_order": "none", "formation_energy_with_spin_orbit_eV_per_atom": -0.616, "band_gap_with_spin_orbit_eV": 0.0, "states_at_fermi_level_with_spin_orbit_per_eV_per_atom": 0.73, "dimensions_of_bonding": 3, "is_polar": false, "nearest_neighbours_Å": {"Ga–Ga": 2.72, "La–Ir": 2.82}, "neighbours": {"La1": "3 Ir (1 at 2.82, 1 at 3.02 and 1 at 3.10 Å), 2 Ga at 3.19 and 3.39 Å and 7 La at 3.71 to 3.97 Å", "La2": "2 Ir at 2.92 and 3.73 Å, 3 Ga (1 at 3.25, 1 at 3.26 and 1 at 3.29 Å) and 8 La at 3.56 to 4.14 Å", "La3": "2 Ir at 2.83 and 2.84 Å (96° apart), 2 Ga at 3.44 and 3.48 Å and 9 La at 3.56 to 4.01 Å", "Ir": "7 La (6 at 2.82 to 3.10 and 1 at 3.73 Å) and 1 Ir at 2.87 Å", "Ga": "1 Ga at 2.72 Å and 7 La at 3.19 to 3.48 Å"}, "lowest_mixture_of_other_formulas": [{"formula": "La2Ir", "space_group": "Pnma", "share_of_atoms": 0.6, "formation_energy_eV_per_atom": -0.685, "structure_is_from": "Alexandria"}, {"formula": "LaGa", "space_group": "Cmcm", "share_of_atoms": 0.4, "formation_energy_eV_per_atom": -0.69, "structure_is_from": "the Materials Project"}], "energy_above_that_mixture_meV_per_atom": 59}, "structure": {"cell": {"a": 5.916, "b": 6.703, "c": 8.609, "alpha": 71.06, "beta": 79.71, "gamma": 64.93}, "sites": [["La", "2i", 0.0523, 0.1528, 0.1316], ["La", "2i", 0.3295, 0.213, 0.6516], ["La", "2i", 0.3804, 0.475, 0.2217], ["Ir", "2i", 0.4148, 0.851, 0.9617], ["Ga", "2i", 0.1335, 0.774, 0.5115]], "relaxed_in": "r²SCAN", "before_relaxation": {"source": "a calculated one from the Alexandria database", "space_group": "P-1", "cell": {"a": 5.931, "b": 6.752, "c": 8.604, "alpha": 70.74, "beta": 79.38, "gamma": 64.21}, "sites": [["La", "2i", 0.0473, 0.1591, 0.1285], ["La", "2i", 0.3347, 0.208, 0.6571], ["La", "2i", 0.3756, 0.475, 0.2275], ["Ir", "2i", 0.4205, 0.8446, 0.965], ["Ga", "2i", 0.1295, 0.7708, 0.5106]]}}, "notes_on_the_results": {"notes": ["DFT reaches this structure both by itself and after a learned potential has taken the relaxation's first steps. No distortion of lower symmetry was looked for, except any that an order of spins or orbitals brings, so the crystal may be unstable against one.", "No lower state came from starting with parallel or opposed spins."]}, "run_times": {"relaxation_and_ground_state": ["The learned potential PET-MAD, first guess at the structure, which DFT may not use (10 atoms): 17 s on 4 vCPUs (AMD EPYC).", "Our DFT code, r²SCAN single point, 2 runs (10 atoms, 40 k-points, spin-polarised): 52 to 55 s each on 4 vCPUs (AMD EPYC).", "Our DFT code, r²SCAN single point, 11 runs (10 atoms): from 8 s (120 k-points, light settings) to 55 s (120 k-points, spin-polarised, light settings) on 16 vCPUs (AMD EPYC), summing to 5.0 min.", "Our DFT code, r²SCAN relaxation, 3 runs (10 atoms): from 15 s (60 k-points, 5 steps) to 49 s (160 k-points, 11 steps) on 16 vCPUs (AMD EPYC), summing to 88 s.", "Our DFT code, r²SCAN single point with band energies (10 atoms, 160 k-points, bands at 434 k-points): 35 s on 16 vCPUs (AMD EPYC).", "Our DFT code, r²SCAN single point with density of states (10 atoms, 75 k-points, 600-point k-mesh for the density of states): 20 s on 16 vCPUs (AMD EPYC).", "Our DFT code, r²SCAN+SOC single point with density of states (10 atoms, 75 k-points, 600-point k-mesh for the density of states): 95 s on 16 vCPUs (AMD EPYC).", "Together these used 2.5 vCPU-hours."]}}